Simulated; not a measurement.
{"formula": "YMnB", "space_group": "P4/nmm", "property": "magnetocrystalline anisotropy and orbital moments", "method": {"name": "r²SCAN with spin–orbit coupling, in the projected form, by second variation, summed by tetrahedra", "program": "dft", "known_error": "On 20 ferromagnetic metals in our tests, given their measured structures and orders, it had the measured easy direction for 16 and the anisotropy constant within a factor of two for 10, but another order can reverse its sign. r²SCAN has no unique form for spins that can tilt. On 60 random magnets with small cells, in the DFT code but with smearing, older PAW data and coarser k-meshes, the spin–orbit part in its multicollinear form, which we trust less, differed from the projected form's by a median of 21%, and had the other sign for 6. In the projected form, second variation came within 10% of self-consistent runs for 56 of the 58 of those that had both."}, "notes": ["The anisotropy field is 2K/M, the magnetic hardness is √(K/μ₀M²), and the bound on the energy product is for a coercivity as large as that field.", "The anisotropy is for 0 K, and includes the dipolar energy. We haven't tested the orbital moments against measurements.", "The remaining notes are on the crystal's structure and ground state.", "r²SCAN+rVV10 can give a metal moments that are too large, or that the real one lacks, and can choose the wrong order."], "structure": {"origin_choice": 2, "cell": {"a": 3.537, "c": 7.945}, "sites": [["Y", "2c", 0.25, 0.25, 0.3067], ["Mn", "2a", 0.75, 0.25, 0], ["B", "2c", 0.25, 0.25, 0.8546]], "relaxed_in": "r²SCAN+rVV10", "starting_structure": "a calculated one, made by putting other elements into a structure from the Materials Project or the Crystallography Open Database and relaxing it with the learned potential PET-OMat"}, "values": {"anisotropy_constant_MJ_per_m3": 0.69, "anisotropy_energy_meV_per_magnetic_atom": 0.21, "easy_axis": "c", "direction_is_clear_of_the_k_point_error": true, "anisotropy_field_T": 3.6, "magnetic_hardness_parameter": 1.95, "bound_on_the_energy_product_kJ_per_m3": 45, "spin_magnetisation_T": 0.48, "orbital_moments_μB": {"spins along c": {"Y": 0.003, "Mn": 0.015}, "spins along a": {"Y": 0.002, "Mn": 0.003}}}, "ground_state": {"method": "r²SCAN+rVV10", "program": "dft", "energy_above_hull_meV_per_atom": 53, "magnetic_order": "ferromagnetic"}, "notes_on_the_results": {"notes": ["Spin–orbit coupling is added to the collinear state by second variation. In r²SCAN the spin moments within atomic spheres are Mn 2.10, B −0.15 μB.", "The easy axis is c. Spins at right angles to it, along a, cost 0.214 meV per magnetic atom more, so K = 0.69 MJ/m³, to within about 0.01 from the k-points and how they are summed.", "In meV per magnetic atom, the energy along a less that along c is made of +0.302 from spin–orbit coupling in second variation with smearing, −0.006 from removing the smearing and −0.082 from the dipolar fields between the atoms (without a sample's shape). Half the change in each element's spin–orbit energy is Y +0.021, Mn +0.280, B +0.001. That splits what two elements cause together equally between them, and would add up to the first part if second order were exact.", "Orbital moments are means over a site's atoms, projected on orthogonalised (Löwdin) atomic orbitals, in second variation, and positive where parallel to the atom's spin.", "The dipolar part is summed over the spin density of the run without spin–orbit coupling. It leaves out each atom's field on itself, taking an atom to be all the points that lie nearest to it. With touching spheres as the atoms, it would be −0.079 meV per magnetic atom, in place of −0.082.", "In its projected form, r²SCAN sees the spin density only along the direction that is being tested, so a tilt of the spins away from that direction has no exchange field.", "The finest k-mesh has 3,456 points. The directions' energies are summed on it by tetrahedra, which have no smearing but converge more slowly with the k-mesh. The density, the spin and orbital moments and the elements' shares have a Gaussian smearing of 0.1 eV. The PAW data and the cutoff, of 528 eV, are the defaults of the DFT code."]}, "run_times": {"this_property": ["r²SCAN single point (6 atoms, 432 k-points, spin-polarised): 10 s on 4 vCPUs (Intel Xeon).", "NumPy and SciPy, dipolar sum over the spin density: 2 s on 4 vCPUs (Intel Xeon).", "r²SCAN single point with force-theorem magnetic anisotropy, continued from the converged state (6 atoms, 432 k-points, 3,456-point k-mesh for the non-self-consistent bands, spin-polarised): 64 s on 4 vCPUs (Intel Xeon).", "Together these used 5.1 vCPU-minutes."]}}